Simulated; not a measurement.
{"formula": "Ag6ZnIn2", "space_group": "P4_2/mnm", "property": "optical response and colour of a metal", "method": {"name": "r²SCAN", "program": "dft", "known_error": "In our tests on 21 metals, its reflectance near 633 nm missed the measured one by 4 percentage points in the median, but by 19 to 28 in copper, TiN and AuAl₂, and in an earlier test by 38 in VN."}, "notes": ["The spectrum is that of independent particles, without local fields or spin–orbit coupling. The free electrons' damping isn't calculated, but taken as 0.1 eV. The transitions between bands are smeared by 0.1 eV, and their lifetimes, which would smooth peaks and dips, are left out.", "A reflectance is a flat surface's at normal incidence, and the colour is that of its mirror reflection in daylight. They and ε are means over polarisations. The film is free-standing and has that mean ε, and the sunlight is AM1.5G. The sphere is far smaller than the wavelength, and a value for a range is a mean over photon energy.", "r²SCAN puts the filled d bands of Ag too high, so any transitions from them begin too low, in a true metal by some tenths of an eV.", "The lowest plasmon is taken as the first energy at which ε₁ rises through zero with an ε₂ under 2, or under 5 if that zero is sharp. The strongest peak of energy loss can lie far higher. Over 8 eV ε₁ often grazes zero, so the plasmon can be many eV wide, and another zero could have counted. Its energy hasn't been tested against measurement."], "structure": {"cell": {"a": 8.815, "c": 4.158}, "sites": [["Ag", "4f", 0.3437, 0.3437, 0], ["Ag", "8i", 0.0026, 0.3322, 0], ["Zn", "2a", 0, 0, 0], ["In", "4g", 0.3269, 0.6731, 0]], "relaxed_in": "r²SCAN", "starting_structure": "a calculated one from the Alexandria database"}, "values": {"unscreened_plasma_energy_of_free_electrons_eV": 7.67, "polarisation_of_plasmon_and_onset": "none, as they are those of the mean ε", "lowest_plasmon_eV": 8.79, "interband_onset_eV": null, "reflectance_percent": {"450 nm": 67, "550 nm": 74, "633 nm": 80, "650 nm": 81}, "permittivity_at_633_nm": {"ε1": -18, "ε2": 11}, "interband_ε2": {"0.5 eV": 64, "0.75 eV": 25, "1 eV": 14, "1.25 eV": 15, "1.5 eV": 16, "2 eV": 9.9, "3 eV": 7.7, "5 eV": 3.1}, "plasmonic_quality_−ε1/ε2_at_633_nm": 1.6, "colour_CIELAB": {"L*": 89, "a*": 1, "b*": 6, "C*": 6}, "sunlight_absorbed_by_an_opaque_piece_percent": 18, "daylight_through_a_10_nm_film_percent": 31, "width_of_hyperbolic_range_eV": 0.0, "absorption_of_a_small_sphere_in_water_um2_per_um3": {"400 to 700 nm": 17, "700 to 1350 nm": 2.1}, "mean_interband_ε2_from_800_to_2500_nm": 22}, "ground_state": {"method": "r²SCAN", "program": "dft", "energy_above_hull_meV_per_atom": 27, "magnetic_order": "none"}, "notes_on_the_results": {"notes": ["The free electrons' plasma energy is 7.67 eV (7.7 across c and 7.6 along c). With the transitions between bands, the lowest plasmon lies at 8.79 eV, where the mean ε₁ rises through zero and ε₂, with the free electrons' part, is 1.8.", "The mean ε₂ of the transitions between bands is already over 1 at 0.3 eV, the lowest energy that is looked at, so no onset is given. A clear window, in which it stays under 1 just above the plasmon, is looked for only where the plasmon lies under 5 eV.", "At 633 nm, depending on the polarisation, it reflects 81% across c and 78% along c, a contrast of 3 points.", "Between 0.5 and 5 eV, a small sphere of it in water absorbs with its most prominent peak at 4.21 eV, where its cross-section for each volume is 154 μm² per μm³ and ε is −3.3 + 2.9i. The sphere's plasmon needs ε₁ near −3.5 and a small ε₂."]}, "run_times": {"this_property": ["r²SCAN single point with independent-particle optics (18 atoms, 192 k-points, 96-point k-mesh for the optics, 251 bands, k·p interpolation between the k-points): 3.1 min on 4 vCPUs (AMD EPYC)."]}}